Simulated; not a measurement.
{"formula": "CuNbO3", "space_group": "P2_1/c", "property": "point defect", "of": {"defect": "Nb on Cu's site"}, "method": {"name": "DD-RSH-CAM supercell at one k-point, with the atoms held where r²SCAN left them after a search in PBEsol, and corrected for its size", "program": "VASP 6.6.1, with our DFT code for the band gap and the permittivities, and pydefect 0.10.1 for the correction"}, "notes": ["Where Nb has a partly filled d or f shell, its levels are less sure, since its structures and spins come from semilocal functionals, and a hybrid too can misplace such a shell.", "Each charge's spin was chosen at a k-point that splits degenerate levels, and in PBEsol unless another came close there, so a higher one may be the true one. Only the nearest neighbours are listed, so longer bonds may be left out.", "The remaining notes are on the crystal's structure and ground state.", "A real form can lie above another if it is made at high pressure or temperature. DFT can also misrank two forms, as r²SCAN puts rutile above anatase, and hcp Co above bcc.", "r²SCAN binds monovalent Cu in oxides too weakly against divalent Cu and the metal, by about 0.1 eV for each Cu atom in our test against measurement. So it makes Cu₂O unstable against CuO and Cu, though the real one is stable.", "r²SCAN puts Cu's and Ag's filled d levels too high, so such a compound's gap is typically 0.8 to 1.5 eV too narrow, and can close."], "caution": "Some of these results are doubtful; see the notes after them.", "structure": {"cell": {"a": 5.65, "b": 5.115, "c": 7.685, "beta": 95.35}, "sites": [["Cu", "4e", 0.2403, 0.2303, 0.0025], ["Nb", "4e", 0.2584, 0.732, 0.2815], ["O", "4e", 0.0527, 0.0646, 0.8079], ["O", "4e", 0.247, 0.6215, 0.0056], ["O", "4e", 0.437, 0.0549, 0.1917]], "relaxed_in": "r²SCAN", "starting_structure": "a measured one from the Crystallography Open Database"}, "values": {"host_band_gap_eV": 2.37, "stable_charges": null, "transition_levels": [{"charges": "+4/+2", "above_valence_band_eV": 2.0, "below_conduction_band_eV": 0.38}, {"charges": "+2/+1", "above_valence_band_eV": null, "below_conduction_band_eV": null}, {"charges": "+1/0", "above_valence_band_eV": null, "below_conduction_band_eV": null}]}, "ground_state": {"method": "r²SCAN", "program": "our DFT code", "energy_above_hull_meV_per_atom": 73, "magnetic_order": "none"}, "notes_on_the_results": {"notes": ["Charges from +4 to +2 were calculated, in a supercell of 80 atoms whose images lie 10.2 Å apart. There, at one mean-value k-point, away from Γ, VASP relaxed 13 defect structures with PBEsol, and then, with r²SCAN, the best at each charge that the defect held. A relaxation stops, often at its first step in the second functional, once it is predicted to gain under 4 meV more in the first or 8 meV in the second, and that gain is counted. One that runs out of steps may have up to 50 meV left. The size correction (after Kumagai and Oba) uses a static permittivity of 35 to 54 by axis. Of two sites it is on the one that is lowest at a charge of +4, by 0.01 eV in PBEsol. Its other charges were started only there, and on another site its levels may differ.", "VASP then ran DD-RSH-CAM on three of the defect's structures and on the perfect cell, with the atoms held. Those are the states that were stable in r²SCAN or might become so, with any other spin that lay lowest in PBEsol but that neither of the two could hold, and the hybrid hasn't tested any other charge. The valence-band top is the perfect cell's highest level, moved by r²SCAN's step from its k-point to the true top, and the gap of 2.4 eV is DD-RSH-CAM's by our DFT code. DD-RSH-CAM's share of exact exchange falls from 100% at short range to 11% at long range, which is the inverse of the crystal's electronic permittivity, and is half way between at 0.3 Å. Where a band edge is made of d levels whose shell isn't full, DD-RSH-CAM's gap can be far too wide: by 1 to 3 eV in the monoxides from MnO to NiO (Liu et al., 2020, J. Phys.: Condens. Matter 32, 015502). In our tests it is 0.7 eV too wide in TiO₂, whose shell is empty, and in LiCoO₂, whose cobalt has no moment, it is 6.5 eV where HSE06 gives 4.2. In our tests DD-RSH-CAM gives Cu₂O its measured gap, but makes those of CuCl, CuBr and CuI 0.5 to 0.8 eV too wide.", "The study in r²SCAN has these doubts. Whether a charge more negative than +2 is stable isn't known, since that turns on an energy that this method can't give. The hybrid ran only on its structures, so a level beside a charge of +1 and 0 isn't settled here either.", "As the Fermi level rises through the gap, the defect's charge seems to go from +4 to +2, then +1, then 0. (+4/+2) lies 2.00 eV above the valence-band top and 0.38 eV below the conduction-band bottom. It takes more than one electron at once, but there the charge +3 lies 0.06 eV higher, so near that a negative U isn't shown. (+2/+1) isn't settled: at a charge of +1, its electron might trap itself in so polar a crystal, and no distortion that would trap it was calculated. (+1/0) isn't settled: at a charge of +1, its electron might trap itself in so polar a crystal, and no distortion that would trap it was calculated. It isn't known whether the defect can turn negative.", "Counting from the valence-band top, the study from r²SCAN's energies, in HSE06's gap of 1.8 eV, has (+4/+2) at 1.66 eV; (+2/+1) not settled; (+1/0) not settled. That puts (+4/+2) 0.16 eV below HSE06's conduction-band bottom. Not all of that study's levels are settled.", "At a charge of +4, it has 6 O at 1.93 to 2.16 Å, where Cu had 3 O at 1.94 to 2.00 Å, and lies 0.7 Å off the site. At a charge of +2, it has 6 O at 2.01 to 2.14 Å, where Cu had 3 O at 1.94 to 2.00 Å, and lies 0.9 Å off the site.", "At a charge of +4, DD-RSH-CAM leaves a force of 1.4 eV/Å, net of any in the perfect cell, on an atom, so that state might gain up to some tenths of an eV by relaxing.", "The remaining notes are on the crystal's structure and ground state.", "The crystal's relaxation began in space group Pc with 20 atoms in the primitive cell, and ended within 0.03 Å of the higher symmetry of space group P2_1/c.", "Another structure of this formula, a measured one (COD 1530352) in space group C2/m, lies 41 meV per atom below the crystal."], "on_the_method": {"known_error": "This sort of defect wasn't checked systematically, but donors' levels deeper than 0.1 eV were 0.4 eV from measured ones on average, and anion vacancies' 0.2 eV."}}, "run_times": {"this_property": ["Our DFT code, r²SCAN DFPT permittivity and Born charges with their ground state (20 atoms, 96 k-points, further k-points of its own for the field's response): 64 s on 16 vCPUs (AMD EPYC).", "Our DFT code, RPA@r²SCAN dielectric matrix at one q-point with its ground state (20 atoms, 2 k-points, 923 empty bands, 150 eV screening cutoff): 24 s on 16 vCPUs (Intel Xeon).", "Our DFT code, DD-RSH-CAM single point (20 atoms, 72 k-points): 5.4 min on 16 vCPUs (Intel Xeon).", "Our DFT code, DD-RSH-CAM's screened stand-in single point with band energies (20 atoms, 72 k-points, bands at 4 k-points): 8.2 min on 16 vCPUs (Intel Xeon).", "Our DFT code, r²SCAN single point (20 atoms, 48 k-points): 16 s on 4 vCPUs (Intel Xeon).", "Our DFT code, r²SCAN single point (20 atoms, 168 k-points): 8 s on 16 vCPUs (AMD EPYC).", "Our DFT code, HSE06 single point with band energies (20 atoms, 72 k-points, bands at 4 k-points): 2.9 min on 16 vCPUs (Intel Xeon).", "Our DFT code, r²SCAN single point with band energies (20 atoms, 80 k-points, bands at 4 k-points): 19 s on 4 vCPUs (Intel Xeon).", "Our DFT code, r²SCAN DFPT Γ-point phonons, permittivity and Born charges with their ground state (20 atoms, 96 k-points, further k-points of its own for the field's response): 1.9 min on 16 vCPUs (AMD EPYC).", "pydefect, finite-size charge corrections, 25 runs: 2 to 4 s each on 4 vCPUs (AMD EPYC), summing to 69 s.", "Its runs, timed or not, include those on the perfect crystal, and the semilocal search for the defect's structures."]}}